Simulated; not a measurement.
{"formula": "ScTiAg", "space_group": "Cmcm", "property": "Bader charges", "method": {"name": "r²SCAN, with Bader's analysis of the density", "program": "our DFT code", "known_error": "In our tests on over 100 crystals, our DFT code's and VASP's mean charges of an element differed by 0.01 e in the median, and by about 0.3 e at most, in perchlorates, where our DFT code's match a calculation with all the electrons."}, "notes": ["A Bader charge is not an oxidation state: in a salt it's usually smaller, and in an alloy it also counts how the atoms share the space.", "Our own script averages the atoms' charges, and gives any maximum of the density on a bond between two like atoms of a non-metal or metalloid to those atoms.", "Electrons between the atoms, as in an electride, count as an atom's unless the density has a maximum there."], "values": {"mean_charges_e": {"Sc": 1.35, "Ti": -0.06, "Ag": -1.3}, "mean_basin_volumes_Å3": {"Sc": 12.4, "Ti": 19.6, "Ag": 24.9}}, "structure": {"cell": {"a": 3.121, "b": 15.381, "c": 4.744}, "sites": [["Sc", "4c", 0, 0.102, 0.25], ["Ti", "4c", 0, 0.7732, 0.25], ["Ag", "4c", 0, 0.4358, 0.25]], "relaxed_in": "r²SCAN", "starting_structure": "a calculated one from the Alexandria database"}, "ground_state": {"method": "r²SCAN", "program": "our DFT code", "energy_above_hull_meV_per_atom": 105, "magnetic_order": "none"}, "run_times": {"this_property": ["Our DFT code, r²SCAN single point with Bader charges (6 atoms, 960 k-points): 54 s on 4 vCPUs (Intel Xeon)."]}}